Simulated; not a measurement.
{"formula": "YCo4Zn8", "space_group": "I4/mmm", "property": "magnetocrystalline anisotropy and orbital moments", "method": {"name": "r²SCAN with spin–orbit coupling, in the projected form, by second variation, summed by tetrahedra, without the spins' canting", "program": "dft", "known_error": "On 20 ferromagnetic metals in our tests, given their measured structures and orders, it had the measured easy direction for 16 and the anisotropy constant within a factor of two for 10, but another order can reverse its sign. r²SCAN has no unique form for spins that can tilt. On 60 random magnets with small cells, in the DFT code but with smearing, older PAW data and coarser k-meshes, the spin–orbit part in its multicollinear form, which we trust less, differed from the projected form's by a median of 21%, and had the other sign for 6."}, "notes": ["The anisotropy field is 2K/M, the magnetic hardness is √(K/μ₀M²), and the bound on the energy product is for a coercivity as large as that field.", "The anisotropy is for 0 K, and includes the dipolar energy. We haven't tested the orbital moments against measurements.", "An element's sites are numbered as they come in the structure.", "The remaining notes are on the crystal's structure and ground state.", "r²SCAN puts the magnetic metals Cr, Fe and Co too low in energy beside many of their compounds, so one that has been made can seem unstable, most of all where that element is among its competing phases.", "r²SCAN can give a metal moments that are too large, or that the real one lacks, and can choose the wrong order."], "structure": {"cell": {"a": 8.651, "c": 4.858}, "sites": [["Y", "2a", 0, 0, 0], ["Co", "8f", 0.25, 0.25, 0.25], ["Zn", "8i", 0.3407, 0, 0], ["Zn", "8j", 0.2724, 0.5, 0]], "relaxed_in": "r²SCAN", "starting_structure": "a calculated one from the Alexandria database"}, "values": {"anisotropy_constant_MJ_per_m3": 0.35, "anisotropy_energy_meV_per_magnetic_atom": 0.1, "easy_axis": "c", "direction_is_clear_of_the_k_point_error": true, "anisotropy_field_T": 2.5, "magnetic_hardness_parameter": 1.84, "bound_on_the_energy_product_kJ_per_m3": 26, "spin_magnetisation_T": 0.36, "orbital_moments_μB": {"spins along c": {"Co": 0.069, "Zn1": -0.002}, "spins along a": {"Co": 0.073, "Zn1": -0.001}}}, "ground_state": {"method": "r²SCAN", "program": "dft", "energy_above_hull_meV_per_atom": 27, "magnetic_order": "ferromagnetic"}, "notes_on_the_results": {"notes": ["Spin–orbit coupling is added to the collinear state by second variation. In r²SCAN the spin moments within atomic spheres are Co 1.54 μB.", "The easy axis is c. Spins at right angles to it, along a, cost 0.100 meV per magnetic atom more, so K = 0.353 MJ/m³, to within about 0.026 from the k-points and how they are summed.", "In meV per magnetic atom, the energy along a less that along c is made of +0.065 from spin–orbit coupling in second variation with smearing, +0.015 from removing the smearing and +0.021 from the dipolar fields between the atoms (without a sample's shape). Half the change in each element's spin–orbit energy is Y −0.005, Co +0.015, Zn +0.052. That splits what two elements cause together equally between them, and would add up to the first part if second order were exact.", "Orbital moments are means over a site's atoms, projected on orthogonalised (Löwdin) atomic orbitals, in second variation, and positive where parallel to the atom's spin.", "The dipolar part is summed over the spin density of the run without spin–orbit coupling. It leaves out each atom's field on itself, taking an atom to be all the points that lie nearest to it. With touching spheres as the atoms, it would be +0.020 meV per magnetic atom, in place of +0.021.", "In its projected form, r²SCAN sees the spin density only along the direction that is being tested, so a tilt of the spins away from that direction has no exchange field. Symmetry lets the spins cant when they lie along some of these directions. The projected form leaves out the energy of that canting, which can exceed the whole anisotropy, and reverse its sign.", "The finest k-mesh has 2,880 points. The directions' energies are summed on it by tetrahedra, which have no smearing but converge more slowly with the k-mesh. The density, the spin and orbital moments and the elements' shares have a Gaussian smearing of 0.1 eV. The PAW data and the cutoff, of 561 eV, are the defaults of the DFT code."]}, "run_times": {"this_property": ["r²SCAN single point (13 atoms, 360 k-points, spin-polarised): 42 s on 4 vCPUs (Intel Xeon).", "NumPy and SciPy, dipolar sum over the spin density: 11 s on 4 vCPUs (Intel Xeon).", "r²SCAN single point with force-theorem magnetic anisotropy, continued from the converged state (13 atoms, 360 k-points, 2,880-point k-mesh for the non-self-consistent bands, spin-polarised): 5.7 min on 4 vCPUs (Intel Xeon).", "Together these used 26 vCPU-minutes."]}}